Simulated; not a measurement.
{"formula": "Cr2Se3", "space_group": "R-3c", "property": "band gap", "method": {"name": "HSE06, without phonons or spin–orbit coupling", "program": "dft", "known_error": "In our tests on 44 magnetic insulators of 3d metals, HSE06 missed the measured gap, mostly an edge of absorption, by 0.7 eV on average, and was usually too wide."}, "notes": ["The least direct gap is taken within one spin.", "HSE06 can open a false gap in a magnetic chalcogenide, pnictide or intermetallic compound of V, Cr, Fe, Co or Ni that is really a metal, or make a real gap far too wide: in one of our tests three times the measured one.", "Coordinates of k are in the reciprocal axes of the conventional cell.", "The remaining notes are on the crystal's structure and ground state.", "r²SCAN can choose the wrong magnetic order, or give one to a crystal that really has none."], "caution": "The crystal's structure or ground state is in some doubt; see the notes after the results.", "structure": {"cell": {"a": 6.369, "c": 17.116}, "sites": [["Cr", "12c", 0, 0, 0.1542], ["Se", "18e", 0.3078, 0, 0.25]], "relaxed_in": "r²SCAN", "starting_structure": "a calculated one from the Alexandria database"}, "values": {"band_gap_eV": 0.48, "gap_type": "indirect", "valence_top_at": "Γ", "conduction_bottom_at": "zone-boundary point k = (0, 0.5, 1)", "least_direct_gap_eV": 0.73, "least_direct_gap_at": "Γ"}, "ground_state": {"method": "r²SCAN", "program": "dft", "energy_above_hull_meV_per_atom": 17, "band_gap_eV": 0.17, "magnetic_order": "ferromagnetic"}, "notes_on_the_results": {"notes": ["Both edges belong to the majority spin.", "The remaining notes are on the crystal's structure and ground state.", "The crystal lies 17 meV per atom above another structure of this formula, a measured one (COD 1527062) in space group R-3.", "Calculated moments can open a gap as narrow as this crystal's in one that is really a metal, as r²SCAN's do in TaSe₂, though a real gap may also be wider."]}, "run_times": {"this_property": ["HSE06 single point with band energies, 3 runs (10 atoms, 50 k-points, spin-polarised): from 42 s (bands at 1 k-point) to 60 s (bands at 3 k-points) on 16 vCPUs (AMD EPYC), summing to 2.6 min.", "PBEsol+U single point, 6 runs (10 atoms, 16 k-points, spin-polarised): 6 to 11 s each on 4 vCPUs (AMD EPYC), summing to 53 s.", "PBEsol+U search for the lowest filling of the orbitals (10 atoms, 16 k-points, spin-polarised, light settings): 78 s on 4 vCPUs (AMD EPYC).", "Together these used 50 vCPU-minutes."]}}